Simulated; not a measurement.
{"formula": "Sr3MgRu2O9", "space_group": "P2_1/c", "property": "band gap and magnetic moments under pressure", "method": {"name": "r²SCAN, from cells of slightly less and more volume with the shape and atoms relaxed, at 0 K", "program": "dft", "known_error": "In our tests of r²SCAN on nine mostly stiff crystals without moments, the gap's dE/d ln V was on average 1.0 eV from the measured one and its dE/dP 7 meV per GPa, though a soft crystal's error per GPa can be many times that, and those tests say nothing of a magnet's slopes."}, "notes": ["The remaining notes are on the crystal's structure and ground state.", "r²SCAN can choose the wrong magnetic order, or give one to a crystal that really has none."], "caution": "Some of these results are doubtful; see the notes after them.", "structure": {"cell": {"a": 13.658, "b": 5.549, "c": 9.631, "beta": 90.33}, "sites": [["Sr", "4e", 0.0821, 0.0079, 0.666], ["Sr", "4e", 0.2496, 0.508, 0.5002], ["Sr", "4e", 0.4192, 0.0089, 0.3326], ["Mg", "2a", 0, 0, 0], ["Mg", "2b", 0.5, 0, 0], ["Ru", "4e", 0.1646, 0.4997, 0.8334], ["Ru", "4e", 0.3354, 0.5005, 0.1668], ["O", "4e", 0.0726, 0.0016, 0.1855], ["O", "4e", 0.0903, 0.7305, 0.9324], ["O", "4e", 0.0983, 0.245, 0.9241], ["O", "4e", 0.2373, 0.7358, 0.2377], ["O", "4e", 0.2464, 0.2368, 0.2289], ["O", "4e", 0.2659, 0.5023, 0.9834], ["O", "4e", 0.3992, 0.4979, 0.3419], ["O", "4e", 0.416, 0.744, 0.6046], ["O", "4e", 0.4244, 0.2303, 0.596]], "relaxed_in": "r²SCAN", "starting_structure": "a guess, made by putting other elements into another crystal's structure, and relaxing or resizing it with learned potentials"}, "values": {"gap_slope_with_pressure_meV_per_GPa": -6.5, "gap_slope_with_log_volume_eV": 1.0, "least_direct_gap_slope_with_log_volume_eV": 1.0, "log_moment_slope_with_log_volume": 0.36, "hydrostatic_bulk_modulus_GPa": 153}, "ground_state": {"method": "r²SCAN", "program": "dft", "energy_above_hull_meV_per_atom": 0, "band_gap_eV": 1.24, "magnetic_order": "antiferromagnetic"}, "notes_on_the_results": {"notes": ["With 2% less and more volume (steps of 0.02 in ln V), and the shape and atoms relaxed, in the same magnetic order, the pressure changes by +3.21 and −2.93 GPa, which is a bulk modulus of 153 GPa. Each 1% of volume changes a by 0.32%, b by 0.35% and c by 0.33%, and the angles too.", "The r²SCAN gap changes by −21 meV when squeezed and by +20 meV when stretched, so dE/d ln V is 1.00 eV and dE/dP is −6.5 meV per GPa.", "The gap stays direct, so the least direct gap has nearly the same slope.", "The integral of the spin density's size, which is 0.35 μB per atom, changes by −0.73% when squeezed and by +0.72% when stretched, so d ln m/d ln V is 0.36.", "Its elastic constants didn't settle whether the structure is mechanically stable, and these results are for it with its symmetry kept.", "The remaining notes are on the crystal's structure and ground state.", "Without a U, the gap in r²SCAN of a compound with moments on an open d shell can be several times too narrow.", "The ground state leaves out spin–orbit coupling, which is strong on Ru, and can change or remove the moments, and with them the order and any gap."]}, "run_times": {"this_property": ["r²SCAN relaxation in a fixed cell, 7 runs (60 atoms, 60 k-points, spin-polarised): from 3.9 min (1 step) to 9.0 min (7 steps) on 16 vCPUs (Intel Xeon), summing to 47 min.", "r²SCAN single point with band energies, 3 runs (60 atoms, 60 k-points, bands at 48 k-points, spin-polarised): 3.0 to 5.3 min each on 16 vCPUs (Intel Xeon), summing to 12 min.", "Together these used 16 vCPU-hours."]}}